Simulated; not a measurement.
{"formula": "Li2SeO4", "space_group": "R-3", "property": "large polarons", "method": {"name": "r²SCAN, by Fröhlich's model and Feynman's solution of it, from the band masses, the Born charges and the vibrations at Γ", "program": "dft", "known_error": "In our tests on six simple semiconductors and halides, the electrons' coupling lay within 20% of the value that follows from measurements in five (listed by Devreese, arXiv:cond-mat/0004497) and was half of it in CuCl (whose measured phonon we took from memory), and holes, edges of d or f bands and compounds of Pb, Bi or Po weren't tested."}, "notes": ["Spin–orbit coupling is left out. Where an edge is made of the levels of Se, other than s levels, it can change that carrier's mass severalfold, and the other values change with the mass.", "Masses are in electron masses, at the polar phonons' energy from each band edge, and α is the Fröhlich coupling. The model leaves out short-range forces, which can trap a carrier whatever its α.", "Here k is in the reciprocal vectors of the cell that is given.", "The remaining notes are on the crystal's structure and ground state.", "The gap in r²SCAN is typically 20 to 30% too narrow, by our tests."], "caution": "Some of these results are doubtful; see the notes after them.", "values": {"electron_frohlich_coupling": 2.51, "electron_polaron_binding_meV": 186, "electron_polaron_mass_m_e": 1.3, "hole_frohlich_coupling": 7.16, "hole_polaron_binding_meV": null, "hole_polaron_mass_m_e": null, "mean_longitudinal_polar_phonon_meV": 72}, "structure": {"cell": {"a": 13.954, "c": 9.306}, "sites": [["Li", "18f", 0.0163, 0.2081, 0.0856], ["Li", "18f", 0.0196, 0.212, 0.4154], ["Se", "18f", 0.0147, 0.2126, 0.7503], ["O", "18f", 0.0039, 0.3244, 0.7486], ["O", "18f", 0.0786, 0.2086, 0.8967], ["O", "18f", 0.0812, 0.2094, 0.606], ["O", "18f", 0.1042, 0.215, 0.2501]], "relaxed_in": "r²SCAN", "starting_structure": "a measured one from the Crystallography Open Database"}, "ground_state": {"method": "r²SCAN", "program": "dft", "energy_above_hull_meV_per_atom": 0, "magnetic_order": "none"}, "notes_on_the_results": {"notes": ["ε∞ is 2.44 and ε₀ is 4.90, and 1/ε∞ − 1/ε₀, as a mean over directions, is 0.206. The longitudinal polar modes that screen most lie between 43 and 117 meV.", "Electrons, at Γ: the conductivity mass is 0.76, and α uses ⟨√m⟩² = 0.74. Summed over the polar modes, α is 2.51, and with a mean phonon of 72 meV the length √(ħ/2mω) is 8.5 Å. The polaron is bound by 186 meV, and its mass is 1.3.", "Holes, at a point near k = (0, 0, 0.48): the conductivity mass is 9.0, and α uses ⟨√m⟩² = 6.0. Summed over the polar modes, α is 7.16, and with a mean phonon of 71 meV the length √(ħ/2mω) is 3.0 Å. The polaron is bound by 597 meV, and its mass is 150. The polaron's binding and mass count as no value, since so strongly coupled a carrier may well trap itself and hop, which a large polaron's model doesn't describe.", "Each band within 0.12 eV of an edge is calculated out to 0.4 Å⁻¹ from it, and interpolated smoothly between the calculated directions. The conductivity mass is from the carriers' mean squared speed in those bands, by Boltzmann's weights. Their kT is set to two fifths of the phonons' energy, so that a parabolic band's current would be carried at that energy.", "For the coupling and the range of masses, a band is taken as a parabola in each direction, which understates α and the polaron's mass where it flattens further out. Where it doesn't reach the phonons' energy, the parabola is fitted where it comes nearest to that, and is rough. In the coupling, a split-off band counts by its Boltzmann factor at 300 K, or is left out if it's over 0.04 eV away and flat in some direction. A polaron's mass is the conductivity mass times the factor that Feynman's whole solution gives for the ellipsoid that best fits its band."]}, "run_times": {"this_property": ["r²SCAN DFPT Γ-point phonons, permittivity and Born charges with their ground state (42 atoms, 3×3×3 k-mesh, further k-points of its own for the field's response): 75 s on 16 vCPUs (AMD EPYC).", "r²SCAN single point with band energies, 2 runs (42 atoms, 3×3×3 k-mesh): 16 s (bands at 77 k-points) and 31 s (bands at 133 k-points) on 16 vCPUs (AMD EPYC).", "Together these used 33 vCPU-minutes."]}}